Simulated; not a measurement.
{"formula": "MgRuB2", "space_group": "Pnma", "property": "electric field gradients and quadrupole couplings", "method": {"name": "r²SCAN", "program": "dft", "known_error": "In our tests on 74 crystals, 83 quadrupole couplings of various elements lay typically 10% from the measured ones, and within 25% four times in five, though small ones can be far off."}, "notes": ["The gradients are for atoms at rest. Vzz is the tensor's principal value of largest size. A coupling is the size of eQVzz/h, for the isotope's tabulated quadrupole moment Q (Stone, IAEA, INDC(NDS)-0833, 2021)."], "caution": "Some of these results are doubtful; see the notes after them.", "structure": {"cell": {"a": 5.584, "b": 5.037, "c": 6.187}, "sites": [["Mg", "4c", 0.0016, 0.25, 0.1562], ["Ru", "4c", 0.1747, 0.25, 0.6858], ["B", "8d", 0.1421, 0.5772, 0.4731]], "relaxed_in": "r²SCAN", "starting_structure": "a calculated one, made by putting other elements into a structure from the Materials Project or the Crystallography Open Database and relaxing it with the learned potential PET-OMat"}, "values": {"sites": {"Mg": {"Vzz_1e21_V_per_m2": 0.49, "asymmetry": 0.53, "isotope": "25Mg", "quadrupole_coupling_size_MHz": 2.36, "highest_NQR_line_MHz": 0.676}, "Ru": {"Vzz_1e21_V_per_m2": 6.34, "asymmetry": 0.18, "isotope": "101Ru", "quadrupole_coupling_size_MHz": 70.5, "highest_NQR_line_MHz": 21.0}, "B": {"Vzz_1e21_V_per_m2": -0.82, "asymmetry": 0.47, "Vzz_axis": "at 35° to its shortest bond (to B)", "isotope": "11B", "quadrupole_coupling_size_MHz": 0.802, "highest_NQR_line_MHz": 0.416}}}, "ground_state": {"method": "r²SCAN", "program": "dft", "energy_above_hull_meV_per_atom": 69, "magnetic_order": "none"}, "notes_on_the_results": {"notes": ["By Löwdin's projections, B's p orbital along the axis of Vzz holds 0.94 electrons, and the two across it 0.93 each on average. These counts move charge from anions to cations, so they compare only between sites with like neighbours, and to about 0.03 electron. In our tests an imbalance of under 0.2 electron followed the gradient poorly.", "At Mg and Ru, a coarser mesh of k-points may change the gradient by up to a quarter, or by 0.04 × 10²¹ V/m² where it is small."]}, "run_times": {"this_property": ["r²SCAN single point with electric field gradients, 2 runs (16 atoms): 8 s (504 k-points) and 12 s (1,008 k-points) on 16 vCPUs (AMD EPYC).", "r²SCAN single point (16 atoms, 504 k-points): 10 s on 16 vCPUs (AMD EPYC).", "Together these used 8.0 vCPU-minutes."]}}